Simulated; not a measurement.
{"subject": "A step of wet etching: the Si–N bond of SiF₃–NHSi(OH)₃, attacked in water by OH⁻, with 3 further water molecules", "context": "The cluster is a free molecule that stands for one site of silicon nitride, with no lattice to hold it. The etchant is met in TMAH, KOH and ammonia baths. Clusters and etchants are crossed systematically, so this needn't be a workable etch, and one step's rate isn't a film's etch rate.", "cluster_smiles": "O[Si](O)(O)[NH:2][Si:1](F)(F)F", "etchant_smiles": "[OH-:3]", "numbered_atoms": "1 is the centre, 2 leaves it, and 3 or an atom like it attacks. Protons on N, O, S and halogens are free to move, so the names are of the starting forms.", "total_charge": -1, "method": {"search": "A learned potential (OrbMol-v2), with a correction for the solvent that we fitted to DFT, searched at random for the complexes, intermediates and saddles, with protons passing directly or by way of the other molecules. It kept only paths on which the named etchant breaks the named bond, though a water may bind the centre too, and which leave the cluster's other bonds whole. So an attack by another of the molecules, on another bond or on a capping group may be faster. Most of that search ran on a quicker network that we taught to copy the potential, which then refined the lowest. All structures are closed shells, so no path by way of radicals, or of the solid's own electrons and holes, was searched.", "structures_and_vibrations": "B3LYP-D4 in PySCF, in a C-PCM continuum of water with SMD's radii (but at least 2 Å for metals), then converged the lowest candidates, followed each saddle downhill to both its ends by relaxations in short steps, and gave the vibrations, by differences of its forces. Its basis is def2-SVP on H to F, and def2-TZVP on heavier atoms without the main groups' f functions, with diffuse functions on N, chalcogens and halogens. Every structure, vibration and energy here is from DFT or beyond. ", "energies": "Final energies are single points by PySCF, in the def2-TZVPD basis with density fitting, in SMD's continuum of water at 25 °C, with SMD18's radii for Br and I and at least 2 Å for each metal. Elements past Kr have def2's scalar-relativistic core potentials, and there is no other relativity, no spin–orbit coupling and no counterpoise correction. The second continuum is C-PCM, with 1.2 times the van der Waals radii (1.32 Å for H, and at least 2.4 Å for metals) and no surface tensions. The values in a vacuum are on the same structures. There most ions with two or more negative charges don't bind their last electrons, which only the basis holds in. CCSD(T) is a composite estimate of its basis limit in a vacuum, with ωB97M-V's solvation energy added: Hartree–Fock in quadruple zeta, MP2's correlation extrapolated from triple and quadruple zeta (both by PySCF), and Psi4's DLPNO-CCSD(T) less its local MP2 in triple zeta, with its normal cut-offs, but for a tight one on pairs and looser ones on triples. The bases are jun-cc-pV(n+d)Z for H, B to F and Al to Cl, cc-pwCVnZ for the d block, and aug-cc-pwCVnZ less its highest diffuse shell for the heavier p block, with core potentials from Cu on. The d block's outer cores and the heavier p block's d shells are correlated, and other cores are frozen. On 14 small reactions of ours, the local approximation was 0.014 eV (0.6% of their mean size) from canonical CCSD(T) on average, and at most 0.04 eV (3%), and bound every complex a little too weakly.", "charges_and_bond_orders": "Charges, Wiberg's bond orders (both in intrinsic atomic orbitals) and frontier levels are ωB97M-V's in SMD. Atoms are numbered by their lines in that point's own structure, and angles are in degrees.", "free_energies": "A free energy adds to each method's energy the zero-point and thermal terms of a rigid rotor and harmonic oscillator, with Grimme's free-rotor entropy for soft modes, at 1 mol/L. Each state is the lowest arrangement that was found for it, with no symmetry number or entropy of conformers, so values are for one bond. Changes of conformer and of hydrogen bonds, the moves of protons away from an intermediate's centre or within the reactants' and products' complexes, and a metal's uptake of water are all taken to be fast.", "barriers_and_rates": "The barrier is the largest rise in free energy along the path, from the separate reactants, their complex, or any intermediate that is reached before that rise's top. B3LYP-D4, with estimated thermal terms, judges which minima off the path are so reached. But where such a minimum seemed deep enough to raise the barrier, and its way in lay within about 30 kJ/mol of that top, ωB97M-V at 25 °C settles it for all methods. Every method's barrier is along the path that is lowest by ωB97M-V, which needn't be its own lowest. Rates are Eyring's, with no tunnelling or recrossing. The continuum is that of pure water at 25 °C at every temperature, which is a rough stand-in for a hot or concentrated bath, and its own entropy is counted in the energy. Bringing molecules together costs a gas's entropy here, so a barrier from the separate reactants probably grows too fast with temperature, by roughly 15 kJ/mol in 100 K, and these rates give no reliable activation energy."}, "known_errors": "These calculations missed their check against measurements, in every method. On 31 measured rates of molecules in water, ωB97M-V's barriers are 13 kJ/mol (17%) off on average, which is over a hundredfold in rate. It orders 49 of 53 clearly different pairs of molecules' rates rightly, but its differences are about as far off as the measured ones are large. Against 19 etch rates of Si, Ge and their compounds, each taken as one site's barrier, it's 27 kJ/mol (30%) off, and orders only 16 of 21 clear pairs rightly, so it doesn't predict selectivities. Its 22 activation energies are 30 kJ/mol (51%) too low on average. No molecule tested an oxidation, fluoride's attack on Si, or any bond of Si or Ge but Si–O, and nothing tested HfO₂, ZrO₂, a low-k film or any III–V compound but AlN. For Si–N bonds, ωB97M-V's barriers are 38 kJ/mol (40%) too low on average against six etch rates of silicon nitride, and they wrongly make it faster than silica in dilute HF. Water's own path also runs in such a bath, so a barrier above water's doesn't mean that this etchant slows the step. In our own tests, three new searches in place of the one, with an earlier and less thorough way of following them up, moved 102 barriers by 4 kJ/mol (6%) on average, 13 of them by over 10, and by at most 26. Converging and vibrating the structures again in a triple-zeta basis on every atom moved 21 smaller cases' barriers by 1.2 kJ/mol (1.4%) on average, and by at most 4. The forces leave out the grid's response. Adding it, on a finer grid, moved 34 structures' free energies by 0.3 kJ/mol on average (0.4% of a typical barrier), and by at most 3.", "separate_reactants": {"about": "The zero of every level is the cluster alone at 1 mol/L, and the etchant together with its waters at 1 mol/L, each in the continuum.", "cluster": {"centre": "Si6", "centre's_charge": 2.09, "centre's_neighbours": [{"atoms": "Si6–N5", "group": "NH(Si), which leaves", "length_ang": 1.672, "bond_order": 0.84, "charge": -1.24, "hydrogen_bonds_accepted": 0}, {"atoms": "Si6–F7", "group": "F", "length_ang": 1.592, "bond_order": 0.65, "charge": -0.57, "hydrogen_bonds_accepted": 0, "angle_from_the_leaving_atom": 115}, {"atoms": "Si6–F8", "group": "F", "length_ang": 1.592, "bond_order": 0.65, "charge": -0.57, "hydrogen_bonds_accepted": 0, "angle_from_the_leaving_atom": 114}, {"atoms": "Si6–F9", "group": "F", "length_ang": 1.59, "bond_order": 0.66, "charge": -0.57, "hydrogen_bonds_accepted": 0, "angle_from_the_leaving_atom": 110}], "highest_filled_eV": -10.99, "lowest_empty_eV": 0.519}, "etchant_with_its_waters": {"molecules": "OH⁻ + 3 H₂O", "highest_filled_eV": -9.85}}, "mechanism": "associative: the centre takes a new group, and the bond breaks afterwards", "lowest_path_found": [{"point": "the reactants' complex", "molecules": "Si₂H₃NO₃F₃⁻ + 4 H₂O", "free_energy_at_25_C_kJ_per_mol": {"ωB97M-V": -21.9, "PBE0-D3(BJ)": -24.8, "r²SCAN-D4": -28.2, "LC-ωPBE-D3(BJ)": -17.2, "ωB97M-V in C-PCM": -25.9}, "energy_without_thermal_terms_by_ωB97M-V_kJ_per_mol": -99.2, "centre": "Si6", "centre's_charge": 2.06, "centre's_neighbours": [{"atoms": "Si6–N5", "group": "NH(Si), which leaves", "length_ang": 1.66, "bond_order": 0.89, "charge": -1.24, "hydrogen_bonds_accepted": 0}, {"atoms": "Si6–F7", "group": "F", "length_ang": 1.598, "bond_order": 0.65, "charge": -0.58, "hydrogen_bonds_accepted": 0, "angle_from_the_leaving_atom": 111}, {"atoms": "Si6–F8", "group": "F", "length_ang": 1.598, "bond_order": 0.64, "charge": -0.57, "hydrogen_bonds_accepted": 0, "angle_from_the_leaving_atom": 116}, {"atoms": "Si6–F9", "group": "F", "length_ang": 1.599, "bond_order": 0.64, "charge": -0.57, "hydrogen_bonds_accepted": 0, "angle_from_the_leaving_atom": 116}], "imaginary_modes_counted_as_real_per_cm": ["42i", "20i"]}, {"point": "saddle 1", "what": "Between the two ends of its descents, Si6–O10 forms and H14 moves from O10 to O1.", "unstable_mode_per_cm": "103i", "that_mode_mostly_changes": ["Si6–O10"], "free_energy_at_25_C_kJ_per_mol": {"ωB97M-V": -6.7, "PBE0-D3(BJ)": -5.2, "r²SCAN-D4": -10.4, "LC-ωPBE-D3(BJ)": -1.2, "ωB97M-V in C-PCM": -10.0}, "energy_without_thermal_terms_by_ωB97M-V_kJ_per_mol": -80.7, "centre": "Si6", "centre's_charge": 2.04, "centre's_neighbours": [{"atoms": "Si6–N5", "group": "NH(Si), which leaves", "length_ang": 1.673, "bond_order": 0.86, "charge": -1.23, "hydrogen_bonds_accepted": 0}, {"atoms": "Si6–F7", "group": "F", "length_ang": 1.596, "bond_order": 0.64, "charge": -0.57, "hydrogen_bonds_accepted": 0, "angle_from_the_leaving_atom": 118}, {"atoms": "Si6–F8", "group": "F", "length_ang": 1.601, "bond_order": 0.64, "charge": -0.58, "hydrogen_bonds_accepted": 0, "angle_from_the_leaving_atom": 120}, {"atoms": "Si6–F9", "group": "F", "length_ang": 1.619, "bond_order": 0.61, "charge": -0.6, "hydrogen_bonds_accepted": 0, "angle_from_the_leaving_atom": 106}, {"atoms": "Si6–O10", "group": "OH₂", "length_ang": 2.642, "bond_order": 0.11, "charge": -0.81, "hydrogen_bonds_accepted": 0, "angle_from_the_leaving_atom": 85}], "other_imaginary_modes_counted_as_real_per_cm": ["8i"]}, {"point": "intermediate 1", "what": "an adduct", "molecules": "Si₂H₅NO₄F₃⁻ + 3 H₂O", "free_energy_at_25_C_kJ_per_mol": {"ωB97M-V": -81.5, "PBE0-D3(BJ)": -76.1, "r²SCAN-D4": -80.4, "LC-ωPBE-D3(BJ)": -77.8, "ωB97M-V in C-PCM": -86.2}, "energy_without_thermal_terms_by_ωB97M-V_kJ_per_mol": -167.8, "centre": "Si6", "centre's_charge": 1.95, "centre's_neighbours": [{"atoms": "Si6–N5", "group": "NH(Si), which leaves", "length_ang": 1.743, "bond_order": 0.72, "charge": -1.21, "hydrogen_bonds_accepted": 1}, {"atoms": "Si6–F7", "group": "F", "length_ang": 1.72, "bond_order": 0.47, "charge": -0.64, "hydrogen_bonds_accepted": 0, "angle_from_the_leaving_atom": 91}, {"atoms": "Si6–F8", "group": "F", "length_ang": 1.646, "bond_order": 0.59, "charge": -0.61, "hydrogen_bonds_accepted": 0, "angle_from_the_leaving_atom": 119}, {"atoms": "Si6–F9", "group": "F", "length_ang": 1.712, "bond_order": 0.5, "charge": -0.66, "hydrogen_bonds_accepted": 0, "angle_from_the_leaving_atom": 92}, {"atoms": "Si6–O10", "group": "OH", "length_ang": 1.683, "bond_order": 0.68, "charge": -0.88, "hydrogen_bonds_accepted": 1, "angle_from_the_leaving_atom": 124}]}, {"point": "saddle 2", "what": "Between the two ends of its descents, Si6–O10 forms.", "unstable_mode_per_cm": "58i", "that_mode_mostly_changes": ["Si6–O10"], "free_energy_at_25_C_kJ_per_mol": {"ωB97M-V": -28.7, "PBE0-D3(BJ)": -16.8, "r²SCAN-D4": -24.3, "LC-ωPBE-D3(BJ)": -20.4, "ωB97M-V in C-PCM": -32.7}, "energy_without_thermal_terms_by_ωB97M-V_kJ_per_mol": -120.2, "centre": "Si6", "centre's_charge": 1.93, "centre's_neighbours": [{"atoms": "Si6–N5", "group": "NH(Si), which leaves", "length_ang": 1.769, "bond_order": 0.69, "charge": -1.22, "hydrogen_bonds_accepted": 0}, {"atoms": "Si6–F7", "group": "F", "length_ang": 1.696, "bond_order": 0.53, "charge": -0.64, "hydrogen_bonds_accepted": 0, "angle_from_the_leaving_atom": 162}, {"atoms": "Si6–F8", "group": "F", "length_ang": 1.729, "bond_order": 0.48, "charge": -0.61, "hydrogen_bonds_accepted": 1, "angle_from_the_leaving_atom": 89}, {"atoms": "Si6–F9", "group": "F", "length_ang": 1.665, "bond_order": 0.55, "charge": -0.63, "hydrogen_bonds_accepted": 0, "angle_from_the_leaving_atom": 102}, {"atoms": "Si6–O10", "group": "OH₂", "length_ang": 2.466, "bond_order": 0.15, "charge": -0.76, "hydrogen_bonds_accepted": 0, "angle_from_the_leaving_atom": 86}, {"atoms": "Si6–O11", "group": "OH", "length_ang": 1.728, "bond_order": 0.6, "charge": -0.9, "hydrogen_bonds_accepted": 1, "angle_from_the_leaving_atom": 92}]}, {"point": "intermediate 2", "what": "an adduct", "molecules": "Si₂H₇NO₅F₃⁻ + 2 H₂O", "free_energy_at_25_C_kJ_per_mol": {"ωB97M-V": -30.4, "PBE0-D3(BJ)": -18.3, "r²SCAN-D4": -26.4, "LC-ωPBE-D3(BJ)": -23.8, "ωB97M-V in C-PCM": -33.7}, "energy_without_thermal_terms_by_ωB97M-V_kJ_per_mol": -124.0, "centre": "Si6", "centre's_charge": 1.91, "centre's_neighbours": [{"atoms": "Si6–N5", "group": "NH(Si), which leaves", "length_ang": 1.786, "bond_order": 0.65, "charge": -1.22, "hydrogen_bonds_accepted": 0}, {"atoms": "Si6–F7", "group": "F", "length_ang": 1.713, "bond_order": 0.51, "charge": -0.65, "hydrogen_bonds_accepted": 0, "angle_from_the_leaving_atom": 169}, {"atoms": "Si6–F8", "group": "F", "length_ang": 1.739, "bond_order": 0.47, "charge": -0.62, "hydrogen_bonds_accepted": 1, "angle_from_the_leaving_atom": 90}, {"atoms": "Si6–F9", "group": "F", "length_ang": 1.687, "bond_order": 0.52, "charge": -0.65, "hydrogen_bonds_accepted": 0, "angle_from_the_leaving_atom": 98}, {"atoms": "Si6–O10", "group": "OH₂", "length_ang": 2.101, "bond_order": 0.28, "charge": -0.71, "hydrogen_bonds_accepted": 0, "angle_from_the_leaving_atom": 89}, {"atoms": "Si6–O11", "group": "OH", "length_ang": 1.742, "bond_order": 0.58, "charge": -0.9, "hydrogen_bonds_accepted": 1, "angle_from_the_leaving_atom": 92}]}, {"point": "saddle 3", "what": "Between the two ends of its descents, H16 moves from O11 to O12 and H17 moves from O12 to N5.", "unstable_mode_per_cm": "1055i", "that_mode_mostly_changes": ["N5–H17", "O12–H17"], "free_energy_at_25_C_kJ_per_mol": {"ωB97M-V": -15.8, "PBE0-D3(BJ)": -14.9, "r²SCAN-D4": -28.2, "LC-ωPBE-D3(BJ)": -16.4, "ωB97M-V in C-PCM": -21.2}, "energy_without_thermal_terms_by_ωB97M-V_kJ_per_mol": -105.1, "centre": "Si6", "centre's_charge": 1.92, "centre's_neighbours": [{"atoms": "Si6–N5", "group": "NH(Si), which leaves", "length_ang": 1.889, "bond_order": 0.52, "charge": -1.09, "hydrogen_bonds_accepted": 1}, {"atoms": "Si6–F7", "group": "F", "length_ang": 1.693, "bond_order": 0.53, "charge": -0.64, "hydrogen_bonds_accepted": 0, "angle_from_the_leaving_atom": 174}, {"atoms": "Si6–F8", "group": "F", "length_ang": 1.698, "bond_order": 0.51, "charge": -0.64, "hydrogen_bonds_accepted": 0, "angle_from_the_leaving_atom": 89}, {"atoms": "Si6–F9", "group": "F", "length_ang": 1.701, "bond_order": 0.51, "charge": -0.63, "hydrogen_bonds_accepted": 0, "angle_from_the_leaving_atom": 93}, {"atoms": "Si6–O10", "group": "OH", "length_ang": 1.734, "bond_order": 0.58, "charge": -0.91, "hydrogen_bonds_accepted": 1, "angle_from_the_leaving_atom": 88}, {"atoms": "Si6–O11", "group": "OH₂", "length_ang": 1.981, "bond_order": 0.35, "charge": -0.71, "hydrogen_bonds_accepted": 0, "angle_from_the_leaving_atom": 88}], "other_changing_bonds": [{"atoms": "N5–H17", "length_ang": 1.285, "bond_order": 0.44}, {"atoms": "O12–H17", "length_ang": 1.234, "bond_order": 0.41}]}, {"point": "intermediate 3", "what": "an adduct", "molecules": "Si₂H₇NO₅F₃⁻ + 2 H₂O", "free_energy_at_25_C_kJ_per_mol": {"ωB97M-V": -84.4, "PBE0-D3(BJ)": -74.5, "r²SCAN-D4": -84.4, "LC-ωPBE-D3(BJ)": -82.1, "ωB97M-V in C-PCM": -87.2}, "energy_without_thermal_terms_by_ωB97M-V_kJ_per_mol": -180.2, "centre": "Si6", "centre's_charge": 1.93, "centre's_neighbours": [{"atoms": "Si6–N5", "group": "NH₂(Si), which leaves", "length_ang": 2.054, "bond_order": 0.36, "charge": -0.97, "hydrogen_bonds_accepted": 0}, {"atoms": "Si6–F7", "group": "F", "length_ang": 1.713, "bond_order": 0.49, "charge": -0.64, "hydrogen_bonds_accepted": 0, "angle_from_the_leaving_atom": 84}, {"atoms": "Si6–F8", "group": "F", "length_ang": 1.713, "bond_order": 0.5, "charge": -0.65, "hydrogen_bonds_accepted": 0, "angle_from_the_leaving_atom": 85}, {"atoms": "Si6–F9", "group": "F", "length_ang": 1.695, "bond_order": 0.52, "charge": -0.65, "hydrogen_bonds_accepted": 0, "angle_from_the_leaving_atom": 174}, {"atoms": "Si6–O10", "group": "OH", "length_ang": 1.751, "bond_order": 0.57, "charge": -0.91, "hydrogen_bonds_accepted": 1, "angle_from_the_leaving_atom": 89}, {"atoms": "Si6–O11", "group": "OH", "length_ang": 1.754, "bond_order": 0.56, "charge": -0.89, "hydrogen_bonds_accepted": 1, "angle_from_the_leaving_atom": 90}]}, {"point": "saddle 4", "what": "Between the two ends of its descents, Si6–N5 breaks.", "unstable_mode_per_cm": "46i", "that_mode_mostly_changes": ["N5–Si6"], "free_energy_at_25_C_kJ_per_mol": {"ωB97M-V": -70.8, "PBE0-D3(BJ)": -61.2, "r²SCAN-D4": -71.6, "LC-ωPBE-D3(BJ)": -63.0, "ωB97M-V in C-PCM": -79.1}, "energy_without_thermal_terms_by_ωB97M-V_kJ_per_mol": -164.0, "centre": "Si6", "centre's_charge": 1.97, "centre's_neighbours": [{"atoms": "Si6–N5", "group": "NH₂(Si), which leaves", "length_ang": 2.768, "bond_order": 0.1, "charge": -1.03, "hydrogen_bonds_accepted": 0}, {"atoms": "Si6–F7", "group": "F", "length_ang": 1.681, "bond_order": 0.54, "charge": -0.63, "hydrogen_bonds_accepted": 0, "angle_from_the_leaving_atom": 76}, {"atoms": "Si6–F8", "group": "F", "length_ang": 1.696, "bond_order": 0.53, "charge": -0.64, "hydrogen_bonds_accepted": 0, "angle_from_the_leaving_atom": 77}, {"atoms": "Si6–F9", "group": "F", "length_ang": 1.654, "bond_order": 0.56, "charge": -0.62, "hydrogen_bonds_accepted": 0, "angle_from_the_leaving_atom": 171}, {"atoms": "Si6–O10", "group": "OH", "length_ang": 1.721, "bond_order": 0.61, "charge": -0.89, "hydrogen_bonds_accepted": 1, "angle_from_the_leaving_atom": 85}, {"atoms": "Si6–O11", "group": "OH", "length_ang": 1.705, "bond_order": 0.63, "charge": -0.9, "hydrogen_bonds_accepted": 1, "angle_from_the_leaving_atom": 86}]}, {"point": "the products' complex", "molecules": "SiH₂O₂F₃⁻ + SiH₅NO₃ + 2 H₂O", "free_energy_at_25_C_kJ_per_mol": {"ωB97M-V": -109.2, "PBE0-D3(BJ)": -104.3, "r²SCAN-D4": -112.7, "LC-ωPBE-D3(BJ)": -103.7, "ωB97M-V in C-PCM": -116.3}, "energy_without_thermal_terms_by_ωB97M-V_kJ_per_mol": -200.6, "centre": "Si6", "centre's_charge": 1.99, "centre's_neighbours": [{"atoms": "Si6–N5", "group": "NH₂(Si), which leaves", "length_ang": 3.943, "bond_order": 0, "charge": -1.04, "hydrogen_bonds_accepted": 1}, {"atoms": "Si6–F7", "group": "F", "length_ang": 1.75, "bond_order": 0.46, "charge": -0.62, "hydrogen_bonds_accepted": 1}, {"atoms": "Si6–F8", "group": "F", "length_ang": 1.688, "bond_order": 0.51, "charge": -0.65, "hydrogen_bonds_accepted": 0}, {"atoms": "Si6–F9", "group": "F", "length_ang": 1.641, "bond_order": 0.59, "charge": -0.6, "hydrogen_bonds_accepted": 0}, {"atoms": "Si6–O10", "group": "OH", "length_ang": 1.678, "bond_order": 0.68, "charge": -0.9, "hydrogen_bonds_accepted": 1}, {"atoms": "Si6–O11", "group": "OH", "length_ang": 1.659, "bond_order": 0.71, "charge": -0.9, "hydrogen_bonds_accepted": 1}]}], "barrier": {"at_25_C_kJ_per_mol": {"ωB97M-V": 65.8, "PBE0-D3(BJ)": 61.2, "r²SCAN-D4": 56.1, "LC-ωPBE-D3(BJ)": 61.3, "ωB97M-V in C-PCM": 65.1}, "range_over_the_methods_kJ_per_mol": 9.7, "that_range_as_percent_of_ωB97M-V's_barrier": 15, "by_ωB97M-V_it_runs": "from intermediate 1 to saddle 3", "its_parts_by_ωB97M-V_kJ_per_mol": {"energy_in_a_vacuum": 56.0, "the_continuum": 6.7, "zero_point_energy": -6.0, "thermal_enthalpy": -6.7, "minus_T_times_entropy": 15.8}, "the_same_rise_by_the_structures'_B3LYP-D4_kJ_per_mol": 71.8}, "rates": [{"celsius": 25, "barrier_by_ωB97M-V_kJ_per_mol": 65.8, "log10_of_the_rate_per_second_with_1_mol_per_L_of_etchant": {"ωB97M-V": 1.3, "PBE0-D3(BJ)": 2.1, "r²SCAN-D4": 3.0, "LC-ωPBE-D3(BJ)": 2.1, "ωB97M-V in C-PCM": 1.4}}, {"celsius": 80, "barrier_by_ωB97M-V_kJ_per_mol": 68.1, "log10_of_the_rate_per_second_with_1_mol_per_L_of_etchant": {"ωB97M-V": 2.8, "PBE0-D3(BJ)": 3.5, "r²SCAN-D4": 4.4, "LC-ωPBE-D3(BJ)": 3.4, "ωB97M-V in C-PCM": 2.9}}], "another_path": {"mechanism": "associative: the centre takes a new group, and the bond breaks afterwards", "points": ["the reactants' complex", "saddle 1", "intermediate 1", {"point": "saddle 5", "what": "Between the two ends of its descents, H14 moves from O1 to O11, H22 moves from O11 to O13 and H24 moves from O13 to N5.", "unstable_mode_per_cm": "962i", "that_mode_mostly_changes": ["O13–H22", "O11–H22"], "free_energy_at_25_C_kJ_per_mol": {"ωB97M-V": -9.1, "PBE0-D3(BJ)": -18.6, "r²SCAN-D4": -29.3, "LC-ωPBE-D3(BJ)": -13.4, "ωB97M-V in C-PCM": -13.2}, "energy_without_thermal_terms_by_ωB97M-V_kJ_per_mol": -83.9, "centre": "Si6", "centre's_charge": 1.99, "centre's_neighbours": [{"atoms": "Si6–N5", "group": "NH₂(Si), which leaves", "length_ang": 1.829, "bond_order": 0.57, "charge": -1.03, "hydrogen_bonds_accepted": 0}, {"atoms": "Si6–F7", "group": "F", "length_ang": 1.714, "bond_order": 0.49, "charge": -0.63, "hydrogen_bonds_accepted": 1, "angle_from_the_leaving_atom": 88}, {"atoms": "Si6–F8", "group": "F", "length_ang": 1.629, "bond_order": 0.62, "charge": -0.59, "hydrogen_bonds_accepted": 0, "angle_from_the_leaving_atom": 116}, {"atoms": "Si6–F9", "group": "F", "length_ang": 1.679, "bond_order": 0.52, "charge": -0.64, "hydrogen_bonds_accepted": 0, "angle_from_the_leaving_atom": 90}, {"atoms": "Si6–O10", "group": "OH", "length_ang": 1.665, "bond_order": 0.72, "charge": -0.88, "hydrogen_bonds_accepted": 1, "angle_from_the_leaving_atom": 122}], "other_changing_bonds": [{"atoms": "O1–H14", "length_ang": 1.049, "bond_order": 0.61}, {"atoms": "N5–H24", "length_ang": 1.118, "bond_order": 0.63}, {"atoms": "O11–H14", "length_ang": 1.471, "bond_order": 0.23}, {"atoms": "O11–H22", "length_ang": 1.212, "bond_order": 0.43}, {"atoms": "O13–H22", "length_ang": 1.216, "bond_order": 0.43}, {"atoms": "O13–H24", "length_ang": 1.507, "bond_order": 0.21}]}, {"point": "intermediate 4", "what": "an adduct", "molecules": "Si₂H₅NO₄F₃⁻ + 3 H₂O", "free_energy_at_25_C_kJ_per_mol": {"ωB97M-V": -59.6, "PBE0-D3(BJ)": -60.4, "r²SCAN-D4": -66.6, "LC-ωPBE-D3(BJ)": -59.1, "ωB97M-V in C-PCM": -62.0}, "energy_without_thermal_terms_by_ωB97M-V_kJ_per_mol": -146.1, "centre": "Si6", "centre's_charge": 2.0, "centre's_neighbours": [{"atoms": "Si6–N5", "group": "NH₂(Si), which leaves", "length_ang": 1.993, "bond_order": 0.43, "charge": -0.97, "hydrogen_bonds_accepted": 0}, {"atoms": "Si6–F7", "group": "F", "length_ang": 1.638, "bond_order": 0.58, "charge": -0.59, "hydrogen_bonds_accepted": 0, "angle_from_the_leaving_atom": 87}, {"atoms": "Si6–F8", "group": "F", "length_ang": 1.672, "bond_order": 0.55, "charge": -0.63, "hydrogen_bonds_accepted": 0, "angle_from_the_leaving_atom": 174}, {"atoms": "Si6–F9", "group": "F", "length_ang": 1.636, "bond_order": 0.59, "charge": -0.6, "hydrogen_bonds_accepted": 0, "angle_from_the_leaving_atom": 85}, {"atoms": "Si6–O10", "group": "OH", "length_ang": 1.633, "bond_order": 0.78, "charge": -0.94, "hydrogen_bonds_accepted": 0, "angle_from_the_leaving_atom": 92}]}, {"point": "saddle 6", "what": "Between the two ends of its descents, Si6–N5 breaks and H18 moves from O10 to O3.", "unstable_mode_per_cm": "511i", "that_mode_mostly_changes": ["O10–H18", "O3–H18"], "free_energy_at_25_C_kJ_per_mol": {"ωB97M-V": -48.1, "PBE0-D3(BJ)": -51.8, "r²SCAN-D4": -61.5, "LC-ωPBE-D3(BJ)": -46.2, "ωB97M-V in C-PCM": -51.8}, "energy_without_thermal_terms_by_ωB97M-V_kJ_per_mol": -132.7, "centre": "Si6", "centre's_charge": 1.98, "centre's_neighbours": [{"atoms": "Si6–N5", "group": "NH₂(Si), which leaves", "length_ang": 2.088, "bond_order": 0.37, "charge": -0.98, "hydrogen_bonds_accepted": 0}, {"atoms": "Si6–F7", "group": "F", "length_ang": 1.643, "bond_order": 0.57, "charge": -0.6, "hydrogen_bonds_accepted": 1, "angle_from_the_leaving_atom": 84}, {"atoms": "Si6–F8", "group": "F", "length_ang": 1.677, "bond_order": 0.55, "charge": -0.63, "hydrogen_bonds_accepted": 0, "angle_from_the_leaving_atom": 171}, {"atoms": "Si6–F9", "group": "F", "length_ang": 1.636, "bond_order": 0.59, "charge": -0.6, "hydrogen_bonds_accepted": 0, "angle_from_the_leaving_atom": 84}, {"atoms": "Si6–O10", "group": "O", "length_ang": 1.601, "bond_order": 0.88, "charge": -1.03, "hydrogen_bonds_accepted": 2, "angle_from_the_leaving_atom": 91}], "other_changing_bonds": [{"atoms": "O3–H18", "length_ang": 1.147, "bond_order": 0.48}, {"atoms": "O10–H18", "length_ang": 1.285, "bond_order": 0.35}]}, "the products' complex"], "barrier_at_25_C_kJ_per_mol": {"ωB97M-V": 72.4, "PBE0-D3(BJ)": 57.5, "r²SCAN-D4": 51.1, "LC-ωPBE-D3(BJ)": 64.4, "ωB97M-V in C-PCM": 73.1}}, "net_reaction": {"about": "That bond's reaction with the neutral reagent, between separate molecules in the continuum with no explicit water, each at 1 mol/L but for water, which is pure. Against eight measured equilibria, ωB97M-V's net reactions are 28 kJ/mol (109%) too favourable for the four in which HF replaces a borate's OH, and 6 (47%) off on average for the rest.", "smiles": "O + O[Si](O)(O)N[Si](F)(F)F >> N[Si](O)(O)O + O[Si](F)(F)F", "free_energy_at_25_C_kJ_per_mol": {"ωB97M-V": -31.3, "PBE0-D3(BJ)": -29.8, "r²SCAN-D4": -34.2, "LC-ωPBE-D3(BJ)": -28.2, "CCSD(T)": -32.3, "ωB97M-V in C-PCM": -35.0}, "energy_without_thermal_terms_by_ωB97M-V_kJ_per_mol": -13.3}, "other_saddles_or_held_points": {"about": "These are the structures' own B3LYP-D4 energies, with no thermal terms, above the reactants' complex. None is on the paths above.", "list": [{"between": ["the products' complex", "an adduct"], "is_a_saddle": true, "energy_kJ_per_mol": -26.2, "changing_bonds_ang": ["N–Si 2.25"]}, {"between": ["intermediate 4", "an adduct"], "is_a_saddle": true, "energy_kJ_per_mol": -24.0, "changing_bonds_ang": ["O–H 1.14", "O–H 1.30"]}, {"between": ["intermediate 1", "an adduct"], "is_a_saddle": true, "energy_kJ_per_mol": -3.6, "changing_bonds_ang": ["O–H 1.29", "O–H 1.14"]}, {"between": ["the reactants' complex", "an adduct"], "is_a_saddle": true, "energy_kJ_per_mol": 20.1, "changing_bonds_ang": ["Si–O 2.60"]}, {"between": ["intermediate 3", "intermediate 1"], "is_a_saddle": true, "energy_kJ_per_mol": 26.7, "changing_bonds_ang": ["N–H 1.29", "Si–O 1.98", "O–H 1.07", "O–H 1.42", "O–H 1.24"]}]}, "starts_in_the_search": 9270, "series": ["SiF₃ bound to N, in which what changes is the group that leaves", "MF₃–NHM(OH)₃, in which what changes is the element M", "SiF₃–NHSi(OH)₃ with each etchant"], "structures_ang": {"the separate cluster": ["O -2.214 -0.856 0.028", "Si -0.691 -0.526 0.511", "O -0.773 -0.375 2.138", "O 0.440 -1.610 0.039", "N -0.177 0.887 -0.328", "Si 1.222 1.124 -1.213", "F 1.352 0.213 -2.513", "F 2.561 0.841 -0.400", "F 1.304 2.630 -1.719", "H -2.801 -1.369 0.605", "H 0.039 -0.198 2.639", "H 0.555 -2.449 0.509", "H -0.816 1.686 -0.296"], "the reactants' complex": ["O -1.753 -0.785 -1.769", "Si -1.117 0.071 -0.512", "O -0.416 -0.782 0.633", "O -2.407 0.985 -0.042", "N 0.135 1.145 -1.137", "Si 1.692 1.250 -0.570", "F 2.510 2.371 -1.363", "F 1.842 1.638 0.973", "F 2.573 -0.077 -0.705", "O -0.284 0.248 3.026", "O 0.998 -2.856 -0.070", "O -0.001 -2.731 -2.602", "O -1.774 2.390 2.239", "H -1.155 -1.474 -2.150", "H 0.643 0.484 3.182", "H -2.240 1.556 0.747", "H -0.112 1.771 -1.906", "H 1.926 -2.580 -0.039", "H -0.298 -0.177 2.106", "H 0.474 -2.044 0.238", "H 0.677 -2.380 -3.198", "H 0.454 -2.838 -1.726", "H -1.183 1.683 2.610", "H -1.184 3.131 2.036"], "saddle 1": ["O -1.160 -0.096 -0.033", "Si -0.146 -1.249 0.385", "O -0.776 -2.408 1.389", "O 0.385 -2.193 -0.859", "N 1.248 -0.548 1.184", "Si 1.974 0.957 1.267", "F 1.748 1.954 0.041", "F 1.955 1.771 2.645", "F 3.565 0.676 1.166", "O -0.488 1.880 1.522", "O -3.793 -0.422 0.121", "O 1.448 -0.543 -2.787", "O -0.670 1.117 -2.330", "H -0.890 1.173 0.933", "H -1.163 -2.100 2.221", "H 0.819 -1.688 -1.589", "H 1.902 -1.273 1.494", "H -0.811 1.677 2.412", "H -4.024 -1.106 -0.524", "H -2.800 -0.329 0.047", "H 0.746 0.151 -2.694", "H 2.256 -0.132 -2.443", "H -0.886 0.696 -1.443", "H -0.438 2.035 -2.126"], "intermediate 1": ["O -1.485 -1.751 -1.223", "Si -0.869 -0.257 -0.986", "O -2.176 0.726 -1.043", "O 0.170 0.046 -2.237", "N -0.002 -0.174 0.508", "Si 0.869 1.177 1.179", "F 0.898 1.946 -0.359", "F 2.515 1.157 1.164", "F 0.894 0.452 2.730", "O 0.128 2.558 1.791", "O 0.375 -3.724 -1.391", "O -2.091 3.108 0.256", "O 2.125 -2.147 0.015", "H -0.847 -2.506 -1.303", "H 0.148 -4.502 -0.860", "H 0.748 0.809 -2.070", "H -1.322 2.999 0.867", "H -2.150 1.600 -0.573", "H 2.804 -1.756 -0.557", "H -0.372 -0.803 1.223", "H -2.861 3.210 0.836", "H 1.086 -3.260 -0.881", "H -0.067 2.508 2.739", "H 1.481 -1.418 0.176"], "saddle 2": ["O -1.578 2.797 1.379", "Si -1.143 1.633 0.279", "O -2.479 0.674 0.339", "O -0.961 2.317 -1.206", "N 0.289 0.808 0.669", "Si 1.798 0.421 -0.169", "F 2.917 -0.282 -1.233", "F 1.870 -1.077 0.691", "F 2.939 1.140 0.809", "O 0.395 -0.888 -1.718", "O 1.573 1.703 -1.305", "O -0.107 -2.634 1.697", "O -1.768 -1.880 -0.299", "H -0.953 3.528 1.494", "H -0.014 2.197 -1.492", "H 0.633 -2.063 1.393", "H -0.356 -2.281 2.565", "H -2.330 -0.265 0.076", "H 2.129 1.621 -2.090", "H 0.208 0.289 1.543", "H -1.264 -2.240 0.477", "H 0.934 -1.634 -2.019", "H -0.383 -1.296 -1.274", "H -2.351 -2.591 -0.605"], "intermediate 2": ["O -1.590 2.767 1.417", "Si -1.159 1.622 0.295", "O -2.512 0.678 0.326", "O -0.972 2.327 -1.181", "N 0.269 0.789 0.662", "Si 1.722 0.317 -0.264", "F 2.914 -0.349 -1.299", "F 1.829 -1.161 0.646", "F 2.883 1.035 0.726", "O 0.483 -0.783 -1.556", "O 1.548 1.661 -1.358", "O -0.152 -2.605 1.762", "O -1.677 -1.853 -0.333", "H -0.956 3.487 1.550", "H -0.028 2.192 -1.476", "H 0.600 -2.065 1.429", "H -0.417 -2.182 2.593", "H -2.354 -0.255 0.055", "H 2.059 1.553 -2.171", "H 0.244 0.338 1.576", "H -1.238 -2.226 0.478", "H 0.982 -1.487 -1.998", "H -0.307 -1.220 -1.138", "H -2.171 -2.580 -0.741"], "saddle 3": ["O -1.852 2.155 0.403", "Si -1.025 1.314 -0.720", "O -1.928 0.099 -1.350", "O -0.641 2.454 -1.843", "N 0.387 0.538 -0.042", "Si 1.498 -0.551 -1.115", "F 2.529 -1.610 -1.938", "F 2.841 0.366 -0.623", "F 1.269 0.410 -2.500", "O 0.128 -1.577 -1.395", "O 1.872 -1.645 0.493", "O -0.209 -0.990 1.861", "O -1.850 0.946 2.819", "H -1.942 1.741 1.303", "H -1.257 0.178 2.589", "H 1.125 -1.535 1.178", "H -0.005 -0.209 0.928", "H -1.353 -0.698 -1.503", "H 2.698 -1.387 0.936", "H 0.981 1.237 0.414", "H -0.873 -1.627 1.555", "H 0.308 -2.290 -2.022", "H -2.695 0.546 3.078", "H -0.006 2.135 -2.507"], "intermediate 3": ["O 0.120 1.287 1.825", "Si 1.426 0.614 1.131", "O 2.439 -0.149 2.163", "O 2.349 1.727 0.384", "N 0.802 -0.571 -0.039", "Si -0.730 -1.826 0.504", "F 0.098 -1.916 2.002", "F 0.267 -3.071 -0.120", "F -1.873 -2.974 1.005", "O -1.453 -1.556 -1.068", "O -1.635 -0.467 1.145", "O 0.835 2.637 -1.674", "O -1.368 0.964 -2.069", "H -0.696 0.713 1.666", "H 0.067 2.028 -1.804", "H 1.882 2.167 -0.376", "H 0.490 -0.093 -0.890", "H 2.047 -0.905 2.631", "H -2.313 -0.150 0.533", "H 1.554 -1.195 -0.350", "H 0.437 3.504 -1.498", "H -1.201 -2.225 -1.719", "H -1.438 0.028 -1.739", "H -2.105 1.428 -1.644"], "saddle 4": ["O 0.560 0.923 2.135", "Si 1.797 0.505 1.144", "O 3.193 0.729 1.994", "O 2.022 1.483 -0.144", "N 1.461 -1.084 0.582", "Si -1.222 -1.648 0.200", "F -0.905 -2.164 1.768", "F -0.459 -3.068 -0.327", "F -2.764 -2.232 0.075", "O -0.995 -0.990 -1.374", "O -1.519 -0.099 0.846", "O 0.088 1.338 -1.998", "O -2.142 2.208 -0.653", "H -0.308 0.581 1.779", "H -2.933 2.152 -1.209", "H 1.344 1.460 -0.869", "H 1.961 -1.411 -0.244", "H 3.261 0.314 2.866", "H -1.773 0.611 0.219", "H 1.435 -1.831 1.274", "H 0.309 1.380 -2.940", "H -0.737 -1.662 -2.021", "H -0.285 0.424 -1.832", "H -1.388 2.080 -1.271"], "the products' complex": ["O -0.902 1.763 1.584", "Si 0.708 1.451 1.553", "O 1.427 2.386 2.700", "O 1.416 1.826 0.135", "N 0.919 -0.221 1.905", "Si -1.845 -1.357 -0.668", "F -2.217 -0.420 0.763", "F -1.580 -2.278 -2.057", "F -3.126 -2.309 -0.285", "O -2.068 0.006 -1.619", "O -0.343 -1.753 -0.085", "O 0.588 0.908 -2.238", "O 1.691 -1.625 -1.911", "H -1.484 1.034 1.277", "H -0.356 0.660 -2.148", "H 1.060 1.483 -0.733", "H 1.867 -0.589 1.813", "H 1.491 3.341 2.549", "H 0.011 -1.232 0.687", "H 0.529 -0.550 2.791", "H 1.060 0.042 -2.243", "H -2.361 0.788 -1.127", "H 0.993 -1.771 -1.225", "H 2.523 -1.583 -1.417"], "saddle 5": ["O -0.783 -2.271 -0.995", "Si -0.952 -0.861 -0.248", "O -1.926 -1.106 1.020", "O -1.475 0.340 -1.229", "N 0.670 -0.305 0.347", "Si 0.917 1.395 0.974", "F 0.667 1.959 -0.625", "F 2.445 1.958 0.920", "F 1.162 0.789 2.521", "O -0.350 2.318 1.535", "O 0.963 -2.403 -2.802", "O -2.458 0.916 2.688", "O 2.300 -0.731 -1.664", "H -0.104 -2.349 -1.791", "H 0.653 -2.035 -3.642", "H -0.889 1.111 -1.340", "H -3.293 1.369 2.494", "H -2.176 -0.356 1.629", "H 3.111 -1.153 -1.345", "H 0.968 -0.967 1.073", "H -1.754 1.535 2.387", "H 1.678 -1.574 -2.282", "H -0.765 2.886 0.868", "H 1.390 -0.466 -0.493"], "intermediate 4": ["O 0.361 1.011 -2.002", "Si 0.695 -0.338 -1.141", "O 1.223 -0.117 0.336", "O 1.591 -1.328 -2.103", "N -0.852 -1.275 -0.994", "Si -2.186 -0.823 0.417", "F -2.581 0.468 -0.512", "F -3.429 -0.486 1.482", "F -2.886 -2.248 0.024", "O -1.033 -0.718 1.569", "O 3.346 -1.382 1.342", "O 0.930 2.269 1.483", "O -0.834 2.920 -0.495", "H -0.067 1.763 -1.511", "H 0.531 2.103 2.350", "H 2.497 -1.066 -2.322", "H -0.611 -2.261 -0.836", "H -0.100 -0.569 1.239", "H 3.057 -2.288 1.522", "H -1.349 -1.280 -1.892", "H 1.079 1.362 1.087", "H 2.543 -0.932 0.957", "H -0.267 2.776 0.305", "H -1.656 2.439 -0.307"], "saddle 6": ["O 0.746 0.773 -2.285", "Si 1.089 -0.613 -1.503", "O 1.611 -0.424 0.009", "O 2.068 -1.506 -2.467", "N -0.401 -1.586 -1.326", "Si -1.624 -1.183 0.318", "F -2.127 0.094 -0.584", "F -2.811 -0.885 1.464", "F -2.314 -2.613 -0.076", "O -0.347 -1.073 1.279", "O -0.324 0.825 3.153", "O 1.291 2.069 1.251", "O -0.513 2.580 -0.738", "H 0.288 1.493 -1.765", "H 0.761 1.738 2.014", "H 2.885 -1.113 -2.810", "H -0.154 -2.578 -1.231", "H 0.751 -0.752 0.693", "H 0.131 0.479 3.936", "H -0.983 -1.541 -2.170", "H 1.555 1.240 0.790", "H -0.379 0.054 2.519", "H 0.087 2.489 0.048", "H -1.288 2.036 -0.520"]}, "run_times": ["search by a learned potential (OrbMol-v2) plus a model of solvation (24 atoms): 675 s on 32 vCPUs (AMD EPYC).", "convergence of saddles, with the descents to their ends, by B3LYP-D4 in C-PCM water, in PySCF, 10 runs (24 atoms): 435 to 1,296 s each on 8 vCPUs (AMD EPYC).", "relaxation of the lowest candidates by B3LYP-D4 in C-PCM water, in PySCF, 7 runs (24 atoms): 96 to 615 s each on 8 vCPUs (AMD EPYC, Intel Xeon).", "vibrations by B3LYP-D4 in C-PCM water, in PySCF, 13 runs (13 to 24 atoms): 171 to 1,095 s each on 16 vCPUs (AMD EPYC, Intel Xeon).", "def2-TZVPD single points in PySCF, in four functionals in SMD water, and in ωB97M-V also in C-PCM and a vacuum, 20 runs (3 to 24 atoms): 18 to 1,335 s each on 4 vCPUs (AMD EPYC, Intel Xeon).", "search by a learned potential (OrbMol-v2) plus a model of solvation, 2 runs (11 to 13 atoms): 114 to 298 s each on 16 vCPUs (AMD EPYC).", "relaxation of the lowest candidates by B3LYP-D4 in C-PCM water, in PySCF, 5 runs (3 to 13 atoms): 16 to 199 s each on 4 vCPUs (AMD EPYC).", "vibrations by B3LYP-D4 in C-PCM water, in PySCF, 4 runs (3 to 11 atoms): 7 to 106 s each on 4 vCPUs (AMD EPYC).", "search by a learned potential (OrbMol-v2) plus a model of solvation, 3 runs (3 to 10 atoms): 10 to 237 s each on 4 vCPUs (AMD EPYC)."]}